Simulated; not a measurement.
{"formula": "Hf3C2N", "space_group": "Immm", "property": "relaxed structure and formation energy", "method": {"name": "r²SCAN", "program": "dft", "known_error": "On alloys and other crystals with few anions or none in our tests, it missed measured formation enthalpies by 0.05 eV per atom and volumes by 1.5% on average. Its competing phases and elements may have used any of our builds. Put on one zero, their energies agreed within 0.13 meV per atom in nine of ten, but about one magnetic run in fifty ended in another state."}, "notes": ["A learned potential took the relaxation's first steps, and DFT finished it. No distortion of lower symmetry was looked for, except any that an order of spins or orbitals brings, so the crystal may be unstable against one.", "The values with spin–orbit coupling rest on a further run, with no atom moved. All the others leave it out.", "The hull is built from a list of measured and predicted phases of these elements, in the same method. Most of those were relaxed by a learned potential and then loosely by DFT, which in a few left the potential's cell as it was.", "In our tests the cohesive energies of 22 transition metals missed by 0.4 eV per atom on average, and a compound carries its elements' errors in proportion.", "The states at the Fermi level are averaged over about 0.1 eV.", "A label such as Hf1 counts that element's sites, in the structure's order.", "The formation energy is relative to hcp Hf, graphite and N₂ molecules.", "Our list of phases has no other structure of this formula, so none was compared."], "structure": {"cell": {"a": 3.257, "b": 4.599, "c": 9.773}, "sites": [["Hf", "2a", 0, 0, 0], ["Hf", "4i", 0, 0, 0.3316], ["C", "4j", 0.5, 0, 0.167], ["N", "2d", 0.5, 0, 0.5]], "relaxed_in": "r²SCAN", "before_relaxation": {"source": "a calculated one from the Alexandria database", "space_group": "Immm", "cell": {"a": 3.266, "b": 4.618, "c": 9.777}, "sites": [["Hf", "2a", 0, 0, 0], ["Hf", "4i", 0, 0, 0.3321], ["C", "4j", 0.5, 0, 0.1669], ["N", "2d", 0.5, 0, 0.5]]}}, "values": {"formation_energy_eV_per_atom": -1.428, "energy_above_hull_meV_per_atom": 0, "cohesive_energy_eV_per_atom": 7.95, "band_gap_eV": 0.0, "states_at_fermi_level_per_eV_per_atom": 0.17, "unenhanced_sommerfeld_coefficient_mJ_per_K2_per_mol_of_atoms": 0.41, "density_g_per_cm3": 13.01, "volume_Å3_per_atom": 12.2, "magnetic_order": "none", "formation_energy_with_spin_orbit_eV_per_atom": -1.425, "band_gap_with_spin_orbit_eV": 0.0, "states_at_fermi_level_with_spin_orbit_per_eV_per_atom": 0.18, "dimensions_of_bonding": 3, "is_polar": false, "nearest_neighbours_Å": {"Hf–C": 2.29, "Hf–N": 2.3}, "neighbours": {"Hf1": "2 N at 2.30 Å, 4 C at 2.31 Å and 12 Hf (2 at 3.24 and 10 at 3.26 Å) [HfN₂C₄ octahedron]", "Hf2": "4 C (2 at 2.29 and 2 at 2.30 Å), 2 N at 2.32 Å and 12 Hf (5 at 3.24, 6 at 3.26 and 1 at 3.29 Å) [HfC₄N₂ octahedron]", "C": "6 Hf (2 at 2.29, 2 at 2.30 and 2 at 2.31 Å)", "N": "6 Hf (2 at 2.30 and 4 at 2.32 Å)"}, "lowest_mixture_of_other_formulas": [{"formula": "Hf8C5N3", "space_group": "R-3m", "share_of_atoms": 0.762, "formation_energy_eV_per_atom": -1.457, "structure_is_by_analogy": true}, {"formula": "Hf5C4N", "space_group": "Immm", "share_of_atoms": 0.238, "formation_energy_eV_per_atom": -1.302, "structure_is_from": "Alexandria"}], "energy_above_that_mixture_meV_per_atom": -7}, "notes_on_the_results": {"notes": ["Through its 4 C and 2 N, each Hf shares edges with 12 Hf, and corners with 6 Hf (Hf–C/N–Hf 179 to 180°).", "The relaxed crystal is itself among the listed phases, one from Alexandria.", "No lower state came from starting with parallel spins."]}, "run_times": {"relaxation_and_ground_state": ["The learned potential PET-MAD, first guess at the structure, which DFT may not use (6 atoms): 10 s on 4 vCPUs (AMD EPYC).", "r²SCAN single point, 5 runs (6 atoms): from 7 s (128 k-points, spin-polarised) to 14 s (1,125 k-points) on 4 vCPUs (AMD EPYC), summing to 50 s.", "r²SCAN relaxation (6 atoms, 540 k-points, 5 steps): 15 s on 4 vCPUs (AMD EPYC).", "r²SCAN relaxation (6 atoms, 1,125 k-points, 5 steps): 7 s on 16 vCPUs (AMD EPYC).", "r²SCAN single point with band energies (6 atoms, 576 k-points, bands at 438 k-points): 16 s on 4 vCPUs (AMD EPYC).", "r²SCAN single point with density of states (6 atoms, 243 k-points, 1,944-point k-mesh for the density of states): 15 s on 4 vCPUs (AMD EPYC).", "r²SCAN+SOC single point with density of states (6 atoms, 243 k-points, 1,944-point k-mesh for the density of states): 15 s on 16 vCPUs (Intel Xeon).", "Together these used 13 vCPU-minutes."]}}